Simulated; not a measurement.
{"formula": "CdO", "space_group": "Pm-3m", "property": "lattice thermal conductivity", "of": {"temperature_K": 300}, "method": {"name": "harmonic phonons by finite displacements in r²SCAN", "program": "Our DFT code for the forces and phonopy 4.13 for the interpolation, with our own scripts for the force constants and sums", "known_error": "In our tests of r²SCAN, 11 of 136 crystals with a measured structure had an imaginary mode, and in 7 crystals whose lowest mode was at 20i to 73i cm⁻¹, VASP's lay within 9 cm⁻¹ of it."}, "notes": ["The electrons are smeared by 0.15 eV, which weakens any anomaly that comes from the Fermi surface.", "In a metal an imaginary mode can depend on the functional: in our test on a compound without moments, one of about 70i cm⁻¹ in r²SCAN was a real 75 in PBEsol.", "The k-points can move a metal's low modes far: in our tests a denser mesh raised one by half in one metal, and made a large imaginary one real in another."], "caution": "Some of these results are doubtful; see the notes after them.", "values": {"conductivity_W_per_m_K": null}, "structure": {"cell": {"a": 2.889}, "sites": [["Cd", "1a", 0, 0, 0], ["O", "1b", 0.5, 0.5, 0.5]], "relaxed_in": "r²SCAN", "starting_structure": "a calculated one from the Materials Cloud three-dimensional crystals database, as copied in the data set Massive Atomic Diversity"}, "ground_state": {"method": "r²SCAN", "program": "our DFT code", "energy_above_hull_meV_per_atom": 424, "magnetic_order": "none"}, "notes_on_the_results": {"notes": ["No conductivity was calculated, since the Boltzmann equation needs every phonon to be real.", "The imaginary modes weren't calculated again with more k-points, although too few can make one where the bands are steep.", "There are imaginary modes at 5 of the 10 wavevectors that were calculated. The lowest calculated mode is 245i cm⁻¹ at M. It has 100% of its kinetic energy on O. O moves furthest. So the crystal, as calculated, would distort at 0 K, unless zero-point motion prevents it. Heat can make such a structure stable, which harmonic phonons can't show.", "The remaining notes are on the crystal's structure and ground state.", "The crystal lies 424 meV per atom above another structure of this formula, a measured one (COD 9006671) in space group Fm-3m."]}, "run_times": {"this_property": ["Our DFT code, r²SCAN single point (2 atoms, 24×24×24 k-mesh): 13 s on 4 vCPUs (AMD EPYC).", "Our DFT code, r²SCAN single point, 11 runs: from 27 s (4 atoms, 6,912 k-points) to 2.0 min (8 atoms, 3,456 k-points) on 16 vCPUs (AMD EPYC), summing to 12 min.", "phonopy, phonon spectrum and thermal properties from given force constants (2 atoms): 2 s on 4 vCPUs (AMD EPYC).", "phonopy, phonon density of states from given force constants (2 atoms): 2 s on 4 vCPUs (AMD EPYC).", "Together these used 3.2 vCPU-hours."]}}